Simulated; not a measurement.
{"formula": "YRhIrIn", "space_group": "F-43m", "property": "optical response and colour of a metal", "method": {"name": "r²SCAN", "program": "dft", "known_error": "In our tests on 21 metals, its reflectance near 633 nm missed the measured one by 4 percentage points in the median, but by 19 to 28 in copper, TiN and AuAl₂, and in an earlier test by 38 in VN."}, "notes": ["The spectrum is that of independent particles, without local fields or spin–orbit coupling. The free electrons' damping isn't calculated, but taken as 0.1 eV. The transitions between bands are smeared by 0.1 eV, and their lifetimes, which would smooth peaks and dips, are left out.", "A reflectance is a flat surface's at normal incidence, and the colour is that of its mirror reflection in daylight. They and ε are means over polarisations. The film is free-standing and has that mean ε, and the sunlight is AM1.5G. The sphere is far smaller than the wavelength, and a value for a range is a mean over photon energy. The dip is the lowest clear local minimum from 390 to 750 nm, and its place is only rough.", "The lowest plasmon is taken as the first energy at which ε₁ rises through zero with an ε₂ under 2, or under 5 if that zero is sharp. The strongest peak of energy loss can lie far higher. Over 8 eV ε₁ often grazes zero, so the plasmon can be many eV wide, and another zero could have counted. Its energy hasn't been tested against measurement."], "structure": {"cell": {"a": 6.614}, "sites": [["Y", "4a", 0, 0, 0], ["Rh", "4c", 0.25, 0.25, 0.25], ["Ir", "4d", 0.75, 0.75, 0.75], ["In", "4b", 0.5, 0.5, 0.5]], "relaxed_in": "r²SCAN", "starting_structure": "a calculated one from the Alexandria database"}, "values": {"unscreened_plasma_energy_of_free_electrons_eV": 3.07, "lowest_plasmon_eV": 13.01, "interband_onset_eV": null, "reflectance_percent": {"450 nm": 47, "550 nm": 48, "633 nm": 53, "650 nm": 54}, "permittivity_at_633_nm": {"ε1": -3.0, "ε2": 14}, "dip_in_reflectance": {"wavelength_nm": 510, "reflectance_percent": 42}, "interband_ε2": {"0.5 eV": 90, "0.75 eV": 66, "1 eV": 51, "1.25 eV": 36, "1.5 eV": 21, "2 eV": 13, "3 eV": 12, "5 eV": 8.5}, "plasmonic_quality_−ε1/ε2_at_633_nm": 0.21, "colour_CIELAB": {"L*": 74, "a*": 4, "b*": 2, "C*": 4}, "sunlight_absorbed_by_an_opaque_piece_percent": 41, "daylight_through_a_10_nm_film_percent": 33, "absorption_of_a_small_sphere_in_water_um2_per_um3": {"400 to 700 nm": 18, "700 to 1350 nm": 5.5}, "mean_interband_ε2_from_800_to_2500_nm": 50}, "ground_state": {"method": "r²SCAN", "program": "dft", "energy_above_hull_meV_per_atom": 90, "magnetic_order": "none"}, "notes_on_the_results": {"notes": ["The mean ε₁ first rises through zero at 2.13 eV, but with an ε₂ of 13 that is too damped to count as a plasmon. The lowest zero that is sharp, or has little loss, is the plasmon at 13.01 eV.", "Up to 8 eV, the mean ε₂ of the transitions between bands has a local peak of 10 at 5.6 eV. It is already over 1 at 0.3 eV, the lowest energy that is looked at, so no onset is given. A clear window, in which it stays under 1 just above the plasmon, is looked for only where the plasmon lies under 5 eV.", "Between 0.5 and 5 eV, a small sphere of it in water absorbs with its most prominent peak at 4.08 eV, where its cross-section for each volume is 49 μm² per μm³ and ε is −0.38 + 7.7i. The sphere's plasmon needs ε₁ near −3.5 and a small ε₂."]}, "run_times": {"this_property": ["r²SCAN single point with independent-particle optics (4 atoms, 9×9×9 k-mesh, 67 bands, k·p interpolation between the k-points): 26 s on 4 vCPUs (AMD EPYC)."]}}